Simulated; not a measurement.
{"series": "Be in elemental metals, on the host's site", "what_changes": "the host", "about": "These values are gathered from the members' own records, and the series may have further members that aren't given here. A pair of members is compared in the methods that have both. The methods disagree on it if two put it in opposite orders, each by more than any stated margin, and it's otherwise too close to tell if one is within that margin. Signs are counted likewise. A percentage is null where the mean size is within the margin. Agreement between methods doesn't show that they're right.", "quantities": [{"quantity": "the solution energy from the guest's element, with the replaced atom going to its own pure element, in eV", "methods_and_checks": [{"for": ["Al", "Ti", "Cu", "Zr", "Nb", "Mo", "Ru", "Rh", "Ag", "Hf", "Ta", "β-Ta", "W", "β-W", "Re", "Os", "Ir", "Au"], "about": "Calculated in the DFT code at 0 K, at r²SCAN's structures, which began from a learned potential's search. The other methods are single points. These solution energies haven't been checked against measurements."}, {"for": ["V", "Co", "fcc Co", "Ni", "Pd", "Pt"], "about": "The other methods are single points. These solution energies haven't been checked against measurements."}], "members": [{"member": "Al", "r²SCAN": 0.67, "PBEsol": 0.67, "RPBE": 0.64, "optB86b-vdW": 0.64}, {"member": "Ti", "r²SCAN": 0.3, "PBEsol": 0.27, "RPBE": 0.32, "optB86b-vdW": 0.27}, {"member": "V"}, {"member": "Co"}, {"member": "fcc Co"}, {"member": "Ni"}, {"member": "Cu", "r²SCAN": 0.04, "PBEsol": 0.01, "RPBE": 0.12, "optB86b-vdW": 0.08}, {"member": "Zr", "r²SCAN": 0.8, "PBEsol": 0.69, "RPBE": 0.76, "optB86b-vdW": 0.69}, {"member": "Nb", "r²SCAN": 0.61, "PBEsol": 0.66, "RPBE": 0.62, "optB86b-vdW": 0.66}, {"member": "Mo", "r²SCAN": 0.65, "PBEsol": 0.56, "RPBE": 0.57, "optB86b-vdW": 0.57}, {"member": "Ru", "r²SCAN": 0.49, "PBEsol": 0.54, "RPBE": 0.42, "optB86b-vdW": 0.54}, {"member": "Rh", "r²SCAN": -0.4, "PBEsol": -0.32, "RPBE": -0.39, "optB86b-vdW": -0.31}, {"member": "Pd"}, {"member": "Ag", "r²SCAN": 1.04, "PBEsol": 0.69, "RPBE": 1.08, "optB86b-vdW": 0.9}, {"member": "Hf", "r²SCAN": 0.93, "PBEsol": 0.85, "RPBE": 0.91, "optB86b-vdW": 0.85}, {"member": "Ta", "r²SCAN": 0.97, "PBEsol": 1.08, "RPBE": 0.96, "optB86b-vdW": 1.08}, {"member": "β-Ta", "r²SCAN": 0.44, "PBEsol": 0.37, "RPBE": 0.45, "optB86b-vdW": 0.38}, {"member": "W", "r²SCAN": 1.13, "PBEsol": 1.06, "RPBE": 1.01, "optB86b-vdW": 1.06}, {"member": "β-W", "r²SCAN": 1.03, "PBEsol": 0.97, "RPBE": 0.98, "optB86b-vdW": 0.99}, {"member": "Re", "r²SCAN": 0.66, "PBEsol": 0.82, "RPBE": 0.67, "optB86b-vdW": 0.81}, {"member": "Os", "r²SCAN": 1.01, "PBEsol": 1.04, "RPBE": 0.9, "optB86b-vdW": 1.01}, {"member": "Ir", "r²SCAN": -0.28, "PBEsol": -0.28, "RPBE": -0.37, "optB86b-vdW": -0.26}, {"member": "Pt"}, {"member": "Au", "r²SCAN": 0.43, "PBEsol": 0.25, "RPBE": 0.37, "optB86b-vdW": 0.37}]}, {"quantity": "the migration barrier of the guest and a vacancy as a pair, along the easiest direction, in eV", "methods_and_checks": [{"for": ["Al", "Ti", "Cu", "Zr", "Nb", "Mo", "Ru", "Rh", "Ag", "Hf", "Ta", "W", "β-W", "Re", "Os", "Ir", "Au"], "about": "Calculated in the DFT code at 0 K, at r²SCAN's structures, which began from a learned potential's search. The other methods are single points. In metals, solutes' activation energies by vacancies were on average 6% off the measured ones, and their differences 74%. That misses our mark for the differences."}, {"for": ["V", "Co", "fcc Co", "Ni", "Pd", "Pt"], "about": "The other methods are single points. In metals, solutes' activation energies by vacancies were on average 6% off the measured ones, and their differences 74%. That misses our mark for the differences."}], "members": [{"member": "Al", "r²SCAN": 0.59, "PBEsol": 0.52, "RPBE": 0.47, "optB86b-vdW": 0.43}, {"member": "Ti", "r²SCAN": 1.07, "PBEsol": 0.99, "RPBE": 0.94, "optB86b-vdW": 0.94}, {"member": "V"}, {"member": "Co"}, {"member": "fcc Co"}, {"member": "Ni"}, {"member": "Cu", "r²SCAN": 0.65, "PBEsol": 0.66, "RPBE": 0.56, "optB86b-vdW": 0.56}, {"member": "Zr", "r²SCAN": 1.0, "PBEsol": 1.0, "RPBE": 0.9, "optB86b-vdW": 0.94}, {"member": "Nb", "r²SCAN": 1.06, "PBEsol": 0.95, "RPBE": 0.89, "optB86b-vdW": 0.91}, {"member": "Mo", "r²SCAN": 1.28, "PBEsol": 1.14, "RPBE": 1.11, "optB86b-vdW": 1.09}, {"member": "Ru", "r²SCAN": 1.63, "PBEsol": 1.7, "RPBE": 1.49, "optB86b-vdW": 1.58}, {"member": "Rh", "r²SCAN": 1.17, "PBEsol": 1.37, "RPBE": 1.08, "optB86b-vdW": 1.19}, {"member": "Pd"}, {"member": "Ag", "r²SCAN": 0.3, "PBEsol": 0.38, "RPBE": 0.28, "optB86b-vdW": 0.3}, {"member": "Hf", "r²SCAN": 0.9, "PBEsol": 0.87, "RPBE": 0.78, "optB86b-vdW": 0.8}, {"member": "Ta", "r²SCAN": 0.96, "PBEsol": 0.92, "RPBE": 0.87, "optB86b-vdW": 0.9}, {"member": "W", "r²SCAN": 1.89, "PBEsol": 1.74, "RPBE": 1.67, "optB86b-vdW": 1.7}, {"member": "β-W", "r²SCAN": 2.63, "PBEsol": 2.45, "RPBE": 2.38, "optB86b-vdW": 2.37}, {"member": "Re", "r²SCAN": 1.52, "PBEsol": 1.54, "RPBE": 1.43, "optB86b-vdW": 1.48}, {"member": "Os", "r²SCAN": 2.44, "PBEsol": 2.48, "RPBE": 2.27, "optB86b-vdW": 2.3}, {"member": "Ir", "r²SCAN": 1.78, "PBEsol": 1.9, "RPBE": 1.63, "optB86b-vdW": 1.69}, {"member": "Pt"}, {"member": "Au", "r²SCAN": 0.18, "PBEsol": 0.2, "RPBE": 0.14, "optB86b-vdW": 0.14}]}, {"quantity": "the activation energy with equilibrium vacancies, in eV", "methods_and_checks": [{"for": ["Al", "Ti", "Cu", "Zr", "Nb", "Mo", "Ru", "Rh", "Ag", "Hf", "Ta", "W", "β-W", "Re", "Os", "Ir", "Au"], "about": "Calculated in the DFT code at 0 K, at r²SCAN's structures, which began from a learned potential's search. The other methods are single points. In metals, solutes' activation energies by vacancies were on average 6% off the measured ones, and their differences 74%. That misses our mark for the differences."}, {"for": ["V", "Co", "fcc Co", "Ni", "Pd", "Pt"], "about": "The other methods are single points. In metals, solutes' activation energies by vacancies were on average 6% off the measured ones, and their differences 74%. That misses our mark for the differences."}], "members": [{"member": "Al", "r²SCAN": 1.33, "PBEsol": 1.23, "RPBE": 1.04, "optB86b-vdW": 0.99}, {"member": "Ti", "r²SCAN": 3.37, "PBEsol": 3.19, "RPBE": 3.01, "optB86b-vdW": 3.11}, {"member": "V"}, {"member": "Co"}, {"member": "fcc Co"}, {"member": "Ni"}, {"member": "Cu", "r²SCAN": 1.79, "PBEsol": 1.87, "RPBE": 1.5, "optB86b-vdW": 1.68}, {"member": "Zr", "r²SCAN": 3.28, "PBEsol": 3.17, "RPBE": 2.95, "optB86b-vdW": 3.09}, {"member": "Nb", "r²SCAN": 3.41, "PBEsol": 3.4, "RPBE": 3.12, "optB86b-vdW": 3.3}, {"member": "Mo", "r²SCAN": 4.4, "PBEsol": 4.21, "RPBE": 3.95, "optB86b-vdW": 4.07}, {"member": "Ru", "r²SCAN": 4.27, "PBEsol": 4.55, "RPBE": 3.97, "optB86b-vdW": 4.33}, {"member": "Rh", "r²SCAN": 3.03, "PBEsol": 3.51, "RPBE": 2.8, "optB86b-vdW": 3.21}, {"member": "Pd"}, {"member": "Ag", "r²SCAN": 1.12, "PBEsol": 1.39, "RPBE": 0.87, "optB86b-vdW": 1.23}, {"member": "Hf", "r²SCAN": 3.42, "PBEsol": 3.25, "RPBE": 3.05, "optB86b-vdW": 3.15}, {"member": "Ta", "r²SCAN": 3.62, "PBEsol": 3.71, "RPBE": 3.35, "optB86b-vdW": 3.61}, {"member": "W", "r²SCAN": 5.41, "PBEsol": 5.14, "RPBE": 4.87, "optB86b-vdW": 4.97}, {"member": "β-W", "r²SCAN": 6.34, "PBEsol": 6.19, "RPBE": 5.81, "optB86b-vdW": 5.96}, {"member": "Re", "r²SCAN": 4.64, "PBEsol": 4.88, "RPBE": 4.42, "optB86b-vdW": 4.67}, {"member": "Os", "r²SCAN": 5.43, "PBEsol": 5.68, "RPBE": 5.09, "optB86b-vdW": 5.35}, {"member": "Ir", "r²SCAN": 3.5, "PBEsol": 3.86, "RPBE": 3.19, "optB86b-vdW": 3.53}, {"member": "Pt"}, {"member": "Au", "r²SCAN": 0.45, "PBEsol": 0.76, "RPBE": 0.31, "optB86b-vdW": 0.63}]}, {"quantity": "the binding energy of the lowest pair of the guest and a vacancy, positive where they attract, in eV", "methods_and_checks": [{"for": ["Al", "Ti", "Cu", "Zr", "Nb", "Mo", "Ru", "Rh", "Ag", "Hf", "Ta", "W", "β-W", "Re", "Os", "Ir", "Au"], "about": "Calculated in the DFT code at 0 K, at r²SCAN's structures, which began from a learned potential's search. The other methods are single points. In metals, solutes' activation energies by vacancies were on average 6% off the measured ones, and their differences 74%. That misses our mark for the differences."}, {"for": ["V", "Co", "fcc Co", "Ni", "Pd", "Pt"], "about": "The other methods are single points. In metals, solutes' activation energies by vacancies were on average 6% off the measured ones, and their differences 74%. That misses our mark for the differences."}], "members": [{"member": "Al", "r²SCAN": -0.01, "PBEsol": -0.02, "RPBE": -0.03, "optB86b-vdW": -0.03}, {"member": "Ti", "r²SCAN": 0.04, "PBEsol": 0.01, "RPBE": 0.01, "optB86b-vdW": 0.01}, {"member": "V"}, {"member": "Co"}, {"member": "fcc Co"}, {"member": "Ni"}, {"member": "Cu", "r²SCAN": 0.03, "PBEsol": 0.03, "RPBE": 0.02, "optB86b-vdW": 0.02}, {"member": "Zr", "r²SCAN": 0.01, "PBEsol": 0.01, "RPBE": 0.0, "optB86b-vdW": 0.01}, {"member": "Nb", "r²SCAN": 0.44, "PBEsol": 0.41, "RPBE": 0.39, "optB86b-vdW": 0.41}, {"member": "Mo", "r²SCAN": -0.01, "PBEsol": -0.09, "RPBE": -0.05, "optB86b-vdW": -0.07}, {"member": "Ru", "r²SCAN": 0.17, "PBEsol": 0.19, "RPBE": 0.17, "optB86b-vdW": 0.19}, {"member": "Rh", "r²SCAN": -0.01, "PBEsol": 0.02, "RPBE": 0.03, "optB86b-vdW": 0.02}, {"member": "Pd"}, {"member": "Ag", "r²SCAN": 0.03, "PBEsol": -0.02, "RPBE": 0.05, "optB86b-vdW": 0.01}, {"member": "Hf", "r²SCAN": 0.0, "PBEsol": -0.02, "RPBE": -0.02, "optB86b-vdW": -0.02}, {"member": "Ta", "r²SCAN": 0.51, "PBEsol": 0.48, "RPBE": 0.47, "optB86b-vdW": 0.47}, {"member": "W", "r²SCAN": 0.09, "PBEsol": 0.01, "RPBE": 0.04, "optB86b-vdW": 0.0}, {"member": "β-W", "r²SCAN": 0.05, "PBEsol": 0.02, "RPBE": 0.04, "optB86b-vdW": 0.02}, {"member": "Re", "r²SCAN": 0.13, "PBEsol": 0.15, "RPBE": 0.13, "optB86b-vdW": 0.14}, {"member": "Os", "r²SCAN": 0.29, "PBEsol": 0.28, "RPBE": 0.25, "optB86b-vdW": 0.26}, {"member": "Ir", "r²SCAN": -0.06, "PBEsol": -0.12, "RPBE": -0.08, "optB86b-vdW": -0.09}, {"member": "Pt"}, {"member": "Au", "r²SCAN": 0.16, "PBEsol": 0.1, "RPBE": 0.11, "optB86b-vdW": 0.12}]}]}